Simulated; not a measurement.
{"formula": "BaSrW2O8", "space_group": "I-4m2", "property": "dielectric response", "method": {"name": "r²SCAN perturbation theory, at 0 K", "program": "dft", "known_error": "In our tests against measurements, in r²SCAN, electronic permittivities under 5, in transition metals' compounds, were typically 10% off (4 crystals), and static ones under 20 were 4% off (85, mostly measured at room temperature)."}, "notes": ["The indices and the reflectance, at normal incidence, hold well below the gap and above the vibrations, and the polarisability is by Clausius and Mossotti's relation. A single permittivity is a mean over directions, and the single index and the reflectance follow from the mean electronic permittivity. The principal indices are listed lowest first, and the birefringence is their spread.", "Tensors have x along a and y in the plane of a and b, and a Born tensor is that of the atom at its site's listed position, with a row for each direction of the field. An element's sites are numbered in the structure's order.", "The listed frequencies are harmonic, at Γ and transverse, with each degenerate set given once. Stability away from Γ wasn't calculated.", "The static permittivity is for a cell that keeps its shape, so it leaves out any part from a piezoelectric strain.", "The values leave out spin–orbit coupling.", "The remaining notes are on the crystal's structure and ground state.", "In a wide-gap oxide of Ti, V, Nb, Ta, Mo or W, the gap in r²SCAN is typically 0 to 15% below the measured edge of absorption, by our tests."], "values": {"static_permittivity": 6.91, "electronic_permittivity": 2.91, "ionic_permittivity": 4.0, "refractive_index": 1.71, "principal_refractive_indices": [1.676, 1.676, 1.765], "birefringence": 0.09, "reflectance_below_the_gap": 0.068, "electronic_polarisability_Å3_per_formula_unit": 20.2, "static_permittivity_tensor": [[6.2, 0, 0], [0, 6.2, 0], [0, 0, 8.35]], "electronic_permittivity_tensor": [[2.81, 0, 0], [0, 2.81, 0], [0, 0, 3.12]], "born_charges_e": [{"site": "Ba", "mean": 2.93, "tensor": [[2.79, 0, 0], [0, 2.79, 0], [0, 0, 3.21]]}, {"site": "Sr", "mean": 2.78, "tensor": [[2.61, 0, 0], [0, 2.61, 0], [0, 0, 3.13]]}, {"site": "W1", "mean": 3.47, "tensor": [[3.28, 0, 0], [0, 3.28, 0], [0, 0, 3.85]]}, {"site": "W2", "mean": 3.61, "tensor": [[3.39, 0, 0], [0, 3.39, 0], [0, 0, 4.07]]}, {"site": "O1", "mean": -1.58, "tensor": [[-2.26, 0, -0.87], [0, -0.67, 0], [-0.92, 0, -1.8]]}, {"site": "O2", "mean": -1.62, "tensor": [[-2.42, 0, -1.02], [0, -0.68, 0], [-1.04, 0, -1.76]]}], "infrared_active_frequencies_cm-1": [62, 78, 84, 118, 125, 155, 156, 183, 271, 324, 325, 370, 819, 827, 843, 848], "permittivity_that_each_adds": [0.04, 0.03, 0.01, 1.37, 0.65, 0.05, 0.73, 0.21, 0.21, 0.13, 0.01, 0.0, 0.07, 0.29, 0.14, 0.08], "other_optical_frequencies_cm-1": [48, 128, 285, 330, 335, 376, 946, 971], "highest_polar_longitudinal_frequency_cm-1": 919}, "structure": {"cell": {"a": 7.871, "c": 7.028}, "sites": [["Ba", "2a", 0, 0, 0], ["Sr", "2c", 0, 0.5, 0.25], ["W", "2b", 0, 0, 0.5], ["W", "2d", 0, 0.5, 0.75], ["O", "8i", 0.181, 0, 0.6524], ["O", "8i", 0.3242, 0, 0.0914]], "relaxed_in": "r²SCAN", "starting_structure": "a calculated one from the Alexandria database"}, "ground_state": {"method": "r²SCAN", "program": "dft", "energy_above_hull_meV_per_atom": 58, "magnetic_order": "none"}, "notes_on_the_results": {"notes": ["Of the 4.00 that the ions add to the mean permittivity, 1.37 comes from the vibration at 118 cm⁻¹ (kinetic energy 66% Sr and 20% W), 0.73 from that at 156 cm⁻¹ (60% Ba, 24% W and 13% O) and 0.65 from that at 125 cm⁻¹ (76% Sr). The polar vibrations' mean frequency, weighted by what each adds and taken over inverse squares, is 146 cm⁻¹. That leaves out those under 118 cm⁻¹, which together add only 0.09.", "The lowest optical vibration's kinetic energy is 100% O, and the highest one's 100% O."]}, "run_times": {"this_property": ["r²SCAN DFPT Γ-point phonons, permittivity and Born charges with their ground state (12 atoms, 45 k-points, further k-points of its own for the field's response): 33 s on 16 vCPUs (Intel Xeon)."]}}